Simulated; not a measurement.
{"formula": "LaPtSn", "space_group": "Pnma", "property": "Bader charges", "method": {"name": "r²SCAN, with Bader's analysis of the density", "program": "our DFT code", "known_error": "In our tests on over 100 crystals, our DFT code's and VASP's mean charges of an element differed by 0.01 e in the median, and by about 0.3 e at most, in perchlorates, where our DFT code's match a calculation with all the electrons."}, "notes": ["A Bader charge is not an oxidation state: in a salt it's usually smaller, and in an alloy it also counts how the atoms share the space.", "Our own script averages the atoms' charges, and gives any maximum of the density on a bond between two like atoms of a non-metal or metalloid to those atoms.", "Electrons between the atoms, as in an electride, count as an atom's unless the density has a maximum there.", "The values leave out spin–orbit coupling.", "The remaining notes are on the crystal's structure and ground state.", "A real form can lie above another if it is made at high pressure or temperature. DFT can also misrank two forms, as r²SCAN puts rutile above anatase, and hcp Co above bcc."], "values": {"mean_charges_e": {"La": 1.55, "Pt": -1.55, "Sn": 0.0}, "mean_basin_volumes_Å3": {"La": 22.0, "Pt": 27.6, "Sn": 23.0}}, "structure": {"cell": {"a": 7.624, "b": 4.694, "c": 8.106}, "sites": [["La", "4c", 0.0154, 0.25, 0.1954], ["Pt", "4c", 0.2921, 0.25, 0.9092], ["Sn", "4c", 0.1749, 0.25, 0.5835]], "relaxed_in": "r²SCAN", "starting_structure": "a calculated one from the Materials Project"}, "ground_state": {"method": "r²SCAN", "program": "our DFT code", "energy_above_hull_meV_per_atom": 14, "magnetic_order": "none"}, "notes_on_the_results": {"notes": ["The remaining notes are on the crystal's structure and ground state.", "The crystal lies 14 meV per atom above another structure of this formula, one from the Materials Project in space group P-62m."]}, "run_times": {"this_property": ["Our DFT code, r²SCAN single point with Bader charges (12 atoms, 320 k-points): 22 s on 16 vCPUs (Intel Xeon)."]}}